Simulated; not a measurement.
{"formula": "Na2ThF6", "space_group": "P321", "property": "spin–orbit splittings at the band edges", "method": {"name": "r²SCAN with spin–orbit coupling", "program": "dft", "known_error": "In our tests on 11 semiconductors with no atom heavier than tellurium, r²SCAN's split-off energies were typically 5% under the measured ones (in Carrier and Wei, arXiv:cond-mat/0403409), while its gaps are usually too narrow, and its spin splittings have had only one test against measurement (Sakano et al., arXiv:1205.3005)."}, "notes": ["The bands, and so the gap, were made self-consistent with spin–orbit coupling, with no atom moved.", "Coordinates of k are in the reciprocal axes of the conventional cell.", "The remaining notes are on the crystal's structure and ground state.", "The gap of a halide in r²SCAN is typically 25 to 35% too narrow, by our tests.", "With spin–orbit coupling a gap in r²SCAN is usually too narrow, so it needn't be nearer the real one than the gap without."], "values": {"r²SCAN_gap_without_the_coupling_eV": 7.35, "r²SCAN_gap_with_the_coupling_eV": 7.2, "valence_top_at": "near k = (0.5, 0, 0.46)", "conduction_bottom_at": "A", "valence_spin_splitting_meV": 6, "valence_spin_splitting_coefficient_α_eV_Å": 0.09, "conduction_spin_splitting_meV": 0, "conduction_spin_splitting_coefficient_α_eV_Å": "under 0.05"}, "structure": {"cell": {"a": 5.946, "c": 3.838}, "sites": [["Na", "2d", "1/3", "2/3", 0.4111], ["Th", "1a", 0, 0, 0], ["F", "3e", 0.618, 0, 0], ["F", "3f", 0.2536, 0, 0.5]], "relaxed_in": "r²SCAN", "starting_structure": "a calculated one from the Materials Project"}, "ground_state": {"method": "r²SCAN", "program": "dft", "energy_above_hull_meV_per_atom": 0, "magnetic_order": "none"}, "notes_on_the_results": {"notes": ["Without the coupling, neither edge is a threefold level that lies clear of the other bands, so no split-off energy is given.", "Spins at the valence edge: the band's two branches lie 5.6 meV apart. The edge lies 0.068 Å⁻¹ from L, where time reversal makes them meet, and 1.6 meV higher than the band there. Near L they part by 2αk, with a linear coefficient α of 0.09 eV Å roughly along [2 1 −1], under 0.05 roughly along [1 0 3], and next to nothing at right angles to both. The edge was found in a direction in which α is under 0.05 eV Å. The spins keep mostly to one axis, roughly along [0 0 1]. Their component along it makes up 93% of their squared length, with each direction of k weighted by its splitting squared. But the spin–orbit field that splits the branches keeps less to one axis than the spins do, since they follow it more fully along some axes than along others. The field's share, which is the largest α² over the sum of α² along α's three principal axes, is 84%, and counts as the overall share. Rashba's pattern makes up 73% of the spins' squared length, with the same weights.", "Spins at the conduction edge: the band's two branches lie within 1 meV of each other. Near A they have no splitting that is linear in k, or one with a coefficient under 0.05 eV Å. The fit gives about 0.006, which is too small to be resolved here."]}, "run_times": {"this_property": ["r²SCAN+SOC single point with band energies (9 atoms, 96 k-points, with a search for the band edges over many further k-points): 11 s on 16 vCPUs (AMD EPYC)."]}}